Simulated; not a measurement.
{"formula": "Ca3Al2O6", "space_group": "I4/mmm", "property": "doping limits", "method": {"name": "r²SCAN supercells of the charged native defects, at one k-point, corrected for their size, and set against HSE06's band edges", "program": "VASP 6.6.1, with our DFT code for the band edges and the permittivity, and pydefect 0.10.1 for the correction", "known_error": "Where two crystals' limits differed by 0.75 eV or more, the one with the lower value had reached the higher measured carrier density in 26 of 26 p-type pairs, mostly against three oxides, and 36 of 47 n-type ones, and in wide gaps the limits can be too hopeful by 0.7 eV or more."}, "notes": ["The limits are from vacancies of Ca, Al and O; interstitial Ca, Al and O; the antisites O on Ca, O on Al, Ca on O, Al on O, Al on Ca and Ca on Al. Net charges are in brackets, with any spin. With its electrons paired, each is taken at its usual charges, or, if it has none, at growing charges of both signs, up to one that is too great for it, and beyond 4 only as far as its ions' full charges lead. Unpaired electrons are tried where one of those states has a level for them. A listed state needn't be the defect's stable one anywhere in the gap, and at a high charge may include carriers that the host traps beside it. The supercell has 99 atoms, and its images lie 11.0 Å apart. There, at one mean-value k-point, away from Γ, VASP relaxed 91 defect structures with PBEsol, and then, with r²SCAN, each defect's best at each charge that it held. A relaxation stops, often at its first step in the second functional, once it is predicted to gain under 4 meV more in the first or 8 meV in the second, and that gain is counted. One that runs out of steps may have up to 50 meV left. The size correction (after Kumagai and Oba) uses a static permittivity of 12.1 to 17.3 by axis.", "A limit is the Fermi level at which the first of these native defects costs nothing, and says nothing of whether a dopant dissolves or is shallow.", "The remaining notes are on the crystal's structure and ground state.", "The gap in r²SCAN is typically 20 to 30% too narrow, by our tests."], "caution": "Some of these results are doubtful; see the notes after them.", "structure": {"cell": {"a": 3.655, "c": 18.892}, "sites": [["Ca", "2a", 0, 0, 0], ["Ca", "4e", 0, 0, 0.1829], ["Al", "4e", 0, 0, 0.3975], ["O", "4e", 0, 0, 0.3031], ["O", "8g", 0, 0.5, 0.0832]], "relaxed_in": "r²SCAN", "starting_structure": "a calculated one from the Open Quantum Materials Database"}, "values": {"host_band_gap_eV": 4.21, "p_type_limit_above_valence_band_eV": 0.22, "n_type_limit_below_conduction_band_eV": 0.64, "growth_for_these_limits": "the best for each doping"}, "ground_state": {"method": "r²SCAN", "program": "our DFT code", "energy_above_hull_meV_per_atom": 42, "magnetic_order": "none"}, "notes_on_the_results": {"notes": ["Aligned by the mean electrostatic potential, HSE06's valence-band top lies 0.82 eV below r²SCAN's, and its conduction-band bottom 0.18 eV above r²SCAN's, whose gap is 3.21 eV with the supercell's settings. The chemical potentials are bounded by the crystal's competing phases, calculated in our DFT code with r²SCAN at 0 K, and by O₂ at 1000 K and 1 bar, with free energies from CODATA and the NIST-JANAF tables. Any lower form of its own formula is ignored. These energies put the crystal 42 meV per atom above its competing phases of other formulas, so it is taken as level with them, which narrows the chemical potentials' range or fixes them.", "p-type limit: 0.22 eV, counted from the valence-band top into the gap. With the Fermi level there, the O vacancy (2+) costs nothing. This is with chemical potentials, counted from the elements at 0 K, of −5.34 eV for Ca, −6.80 eV for Al and −1.10 eV for O, in equilibrium with O₂ gas at 1000 K and 1 bar, solid CaO from the Materials Project and solid Ca₂Al₂O₅ from the Materials Project.", "In that growth, with the Fermi level at the valence-band top, the formation energies, in the order in which the donors would pin it, are −0.43 eV for the O vacancy (2+), 2.72 eV for Al on O (5+), 1.90 eV for interstitial Al (3+), 0.73 eV for Al on Ca (+), 3.64 eV for Ca on O (4+), 4.93 eV for Al on O (4+, spin 1/2), 2.99 eV for interstitial Ca (2+), 5.96 eV for Ca on O (3+, spin 1/2), 2.41 eV for the O vacancy (+, spin 1/2), 7.38 eV for Al on O (3+), 8.43 eV for Ca on O (2+), 10.30 eV for Al on O (2+, spin 1/2) and 15.24 eV for Al on O (+). For a lower form of Al on O (5+) there is only a rough estimate from PBEsol, by which it would pin the Fermi level later. Around the O vacancy (2+), its 2 nearest Al (at first 1.86 Å away) move about 0.25 Å outwards.", "n-type limit: 0.64 eV, counted from the conduction-band bottom into the gap. With the Fermi level there, interstitial O (2−) costs nothing. This is with chemical potentials, counted from the elements at 0 K, of −0.88 eV for Ca, −0.11 eV for Al and −5.56 eV for O, in equilibrium with solid CaO from the Materials Project, solid Ca₂Al₂O₅ from the Materials Project and solid CaAl₂ from the Materials Project.", "In that growth, with the Fermi level at the conduction-band bottom, the formation energies, in the order in which the acceptors would pin it, are −1.27 eV for interstitial O (2−), 0.61 eV for O on Ca (4−), 0.32 eV for the Ca vacancy (2−), 1.14 eV for O on Al (5−), 0.87 eV for the Al vacancy (3−), 4.56 eV for O on Al (4−, spin 1/2), 1.77 eV for Ca on Al (−), 7.98 eV for Ca on O (4−), 6.20 eV for O on Al (3−), 6.46 eV for Al on O (3−), 4.66 eV for the Al vacancy (2−, spin 1/2), 7.79 eV for Ca on O (3−, spin 1/2), 6.38 eV for Al on O (2−, spin 1/2), 6.94 eV for O on Ca (2−), 8.11 eV for Ca on O (2−), 11.04 eV for O on Al (2−, spin 1/2), 6.83 eV for Al on O (−) and 13.99 eV for O on Al (−). Where a defect costs more at a greater charge, by these energies it never takes that charge with the Fermi level in the gap. Interstitial O (2−) has 2 Al at 1.80 Å and 4 Ca at 2.45 Å.", "HSE06 often falls short in a gap this wide. DD-RSH-CAM, a hybrid whose exact exchange follows the crystal's screening in r²SCAN, puts the band edges 5.9 eV apart, by our DFT code and without spin–orbit coupling. In oxides that is often 0.5 eV or more too wide. With its edges in place of HSE06's, the same defects would give a p-type limit of 1.46 eV and an n-type limit of 1.07 eV. In our tests on four oxides and nitrides, published n-type limits lay within about 0.2 eV of DD-RSH-CAM's, and three p-type ones between the two hybrids'.", "O on Ca (2+), O on Ca (+) and O on Al (+) are left out, since each doesn't hold that charge here, and takes electrons from the valence band or from distant atoms. Ca on O (−) is left out, since it doesn't hold that charge here, and gives electrons to the conduction band or to distant atoms. Whether a defect holds a charge was tested only in PBEsol or r²SCAN, so a state that is left out might be held with the Fermi level between r²SCAN's band edge and HSE06's. The p-type limit lies beyond r²SCAN's own band edge, so such a state could pin the Fermi level sooner. A hole or an electron in a wide orbital that is made of a band's own states is taken to move with that band's edge from r²SCAN to HSE06. The formation energies above include that change, which is 0.82 eV for the Al vacancy (2−, spin 1/2) and 0.82 eV for O on Al (4−, spin 1/2)."]}, "run_times": {"this_property": ["Our DFT code, r²SCAN single point (11 atoms, 100 k-points): 6 s on 4 vCPUs (Intel Xeon Platinum 8488C).", "Our DFT code, HSE06 single point with band energies (11 atoms, 49 k-points, bands at 1 k-point): 10 s on 16 vCPUs (AMD EPYC).", "Our DFT code, r²SCAN single point with band energies (11 atoms, 144 k-points, bands at 4 k-points): 5 s on 4 vCPUs (Intel Xeon 6975P-C).", "Our DFT code, r²SCAN DFPT Γ-point phonons, permittivity and Born charges with their ground state (11 atoms, 100 k-points, further k-points of its own for the field's response): 15 s on 16 vCPUs (AMD EPYC).", "pydefect, finite-size charge corrections, 122 runs: 2 to 5 s each on 4 vCPUs, summing to 4.8 min.", "Our DFT code, r²SCAN DFPT permittivity and Born charges with their ground state (11 atoms, 100 k-points, further k-points of its own for the field's response): 18 s on 4 vCPUs (Intel Xeon 6975P-C).", "Our DFT code, RPA@r²SCAN dielectric matrix at one q-point with its ground state (11 atoms, 9 k-points, 1,132 empty bands, 150 eV screening cutoff): 18 s on 16 vCPUs (Intel Xeon).", "Our DFT code, DD-RSH-CAM single point (11 atoms, 49 k-points): 20 s on 16 vCPUs (AMD EPYC).", "Our DFT code, DD-RSH-CAM's screened stand-in single point with band energies (11 atoms, 49 k-points, bands at 1 k-point): 11 s on 16 vCPUs (AMD EPYC).", "Its runs, timed or not, include those on the perfect crystal, and any on an element, but not those behind its hull of competing phases."]}}